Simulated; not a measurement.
{"formula": "Pd", "space_group": "Fm-3m", "property": "sound speeds, the Debye temperature, and rough estimates of the thermal conductivity", "method": {"name": "Christoffel's equation for sound, starting from the crystal as relaxed in PBEsol", "program": "dft", "run_in": "PBEsol", "by_quantity": ["Debye temperature, longitudinal speed of sound, transverse speed of sound: PBEsol, from the elastic constants"], "in_general": "The elastic constants, from strained cells in the ground state's own method, give the speeds and the Debye temperature. Cahill's model gives the conductivity of a glass, and Slack's formula a rough one for the crystal, with no scattering calculated and the anharmonicity guessed from Poisson's ratio. In our test on 51 measured crystals, with r²SCAN's elastic constants, Slack's was typically off by a factor of 2.6, either way. The ground state's own program gives the stresses. Our own scripts fit the elastic constants to them, and apply the published formulas."}, "structure": {"cell": {"a": 3.875}, "sites": [["Pd", "4a", 0, 0, 0]], "relaxed_in": "PBEsol", "starting_structure": "a measured one from the Crystallography Open Database"}, "values": {"longitudinal_sound_speed_of_a_polycrystal_in_km/s": 4.75, "shear_sound_speed_of_a_polycrystal_in_km/s": 2.07, "Debye_mean_of_the_sound_speeds_in_km/s": 2.32, "highest_sound_speed_in_any_direction_in_km/s": 4.99, "lowest_sound_speed_in_any_direction_in_km/s": 1.6, "acoustic_impedance_of_a_polycrystal_in_MRayl": 57.7, "Debye_temperature_from_the_elastic_constants_in_K": 283, "least_lattice_thermal_conductivity_at_300_K_by_Cahill's_model_in_W/(m_K)": 0.76, "lattice_thermal_conductivity_at_300_K_by_Slack's_formula_in_W/(m_K)": null}, "notes_on_the_results": {"notes": ["Sound, from the elastic constants by the DFT code's PBEsol: in a polycrystal 4.75 km/s lengthwise and 2.07 in shear, from a bulk modulus of 205 GPa, a shear modulus of 52.1 GPa and a density of 12.15 g/cm³. Its acoustic impedance is 57.7 MRayl.", "The three waves' speeds in km/s are 4.51, 2.46 and 2.46 along a. Over all directions they range from 1.60 to 4.99.", "Debye temperature: 283 K, from a mean speed of 2.32 km/s, which is over the single crystal's directions and weights the slowest waves most.", "Cahill's model gives 0.76 W/(m K) at 300 K for the conductivity that its lattice would have as a glass, which is roughly the least that it could have.", "In PBEsol it is a metal, whose electrons carry and scatter heat, so Slack's estimate is left out."]}, "run_times": {"this_calculation": ["PBEsol relaxation in a fixed cell for the elastic constants, 2 runs (1 atom, 30×30×30 k-mesh, 1 step): 12 to 13 s each on 4 vCPUs."]}}